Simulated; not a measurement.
{"formula": "CaIn2Se4", "space_group": "Cccm", "property": "orbital make-up of the electronic states", "method": {"name": "r²SCAN+rVV10, with Löwdin's projections of the states", "program": "our DFT code", "known_error": "In our tests on 61 crystals, our DFT code and VASP agreed within 0.05 eV on a centre and 1 point on a share nine times in ten, but another choice of orbitals often changes a share by 10 to 60% of itself, and typically moves a centre by 0.1 eV, or by 0.3 for an early metal's d and 0.7 for a metal's p."}, "notes": ["Our DFT code projects the states on free atoms' orbitals, made orthogonal by Löwdin's method, and our own script averages over energy, so counts and shares are approximate.", "A shell's centre is the mean energy of the middle 80% of its filled states, over all its element's atoms, and its marks are the means around their 10% and 90% points. Its count includes its share of the bonds, so a formally empty shell has one too.", "Energies are from the valence-band top, and states are counted down to −17 eV. A shell may have gaps between its marks, so its centre is a mean and needn't be a level. Weight in a distant band can pull a mark far out, and the centre too.", "The shares of the highest filled and the lowest empty state are means over any states that are degenerate with them. Those within 0.3 eV can differ, since a flatter band nearby can outweigh that state.", "The rest of the states lies in shells that aren't named, such as most elements' outer s, or in no orbital, as between the atoms. Most metals' empty p shells aren't projected on, so their neighbours' counts and shares take in part of that weight.", "The empty d shell of Ca is projected on for the shares, and not for the counts.", "The d shell of Ca is wide enough to take in part of the neighbours' states, so its weight in the filled states can be too high.", "These states are calculated without spin–orbit coupling, which would split In 5p and Se 4p.", "The remaining notes are on the crystal's structure and ground state.", "The gap in r²SCAN+rVV10 is typically 20 to 30% too narrow, by our tests."], "values": {"filled_shells": {"In 5s": {"electrons_per_atom": 1.0, "centre_eV": -5.61, "lower_mark_eV": -12.3, "upper_mark_eV": -3.0}, "In 5p": {"electrons_per_atom": 1.6, "centre_eV": null, "lower_mark_eV": null, "upper_mark_eV": -1.2}, "Se 4p": {"electrons_per_atom": 4.7, "centre_eV": -1.9, "lower_mark_eV": -4.5, "upper_mark_eV": -0.6}}, "shares_within_0.3_eV_of_the_valence_band_top_percent": {"Se 4p": 93, "Ca 3d": 3, "In 5p": 2, "the rest": 2}, "shares_within_0.3_eV_of_the_conduction_band_bottom_percent": {"In 5s": 44, "Se 4p": 33, "In 5p": 8, "Ca 3d": 7, "the rest": 9}, "shares_of_the_highest_filled_state_percent": {"Se 4p": 94, "Ca 3d": 2, "In 5p": 2, "the rest": 2}, "shares_of_the_lowest_empty_state_percent": {"In 5s": 47, "Se 4p": 32, "Ca 3d": 8, "In 5p": 5, "the rest": 8}}, "structure": {"cell": {"a": 6.756, "b": 10.603, "c": 10.683}, "sites": [["Ca", "4a", 0, 0, 0.25], ["In", "8l", 0.0039, 0.2774, 0], ["Se", "8k", 0.25, 0.25, 0.1859], ["Se", "8l", 0.2147, 0.9333, 0]], "relaxed_in": "r²SCAN+rVV10", "starting_structure": "a calculated one, made by putting other elements into a structure from the Materials Project or the Crystallography Open Database and relaxing it with the learned potential PET-OMat"}, "ground_state": {"method": "r²SCAN+rVV10", "program": "our DFT code", "energy_above_hull_meV_per_atom": 24, "magnetic_order": "none"}, "notes_on_the_results": {"notes": ["Part of In 5p lies far down, among the s bands, which pull its lower mark down to −12.4 eV, and can pull its centre too, which comes out at −5.33 eV, so neither is given as a value."]}, "run_times": {"this_property": ["Our DFT code, r²SCAN+rVV10 single point with density of states, 2 runs (14 atoms, 75 k-points, 600-point k-mesh for the density of states): 35 to 38 s each on 16 vCPUs (AMD EPYC).", "Of these, the runs added for the analysis of the shells (methods run: r²SCAN+rVV10) used 10 vCPU-minutes.", "Of these, the runs added for the analysis of the band edges (methods run: r²SCAN+rVV10) used 9.3 vCPU-minutes.", "A calculation may also rest on runs that weren't added for it."]}}